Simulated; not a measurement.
{"formula": "Co(VO)2(PO4)2", "space_group": "P2_1/c", "property": "surface energy and band edges", "of": {"face": "(0 0 1)", "termination": "O, with half a plane of P at 0.10 Å and 2 O at 0.79 Å beneath it as cut"}, "method": {"name": "r²SCAN+U (U = 2.3 eV on Co and 1 eV on V) on a slab, with HSE06 for the band edges that are marked so", "program": "dft", "known_error": "Magnets with a gap are untested, and on ten faces of other crystals ionisation energies were on average 0.8 eV too low in r²SCAN and 0.4 eV off in HSE06, and up to 1.7 and 1.1 too low. No slab in those tests had a U."}, "notes": ["The slab was started in the crystal's magnetic order, and no other was tried at the face.", "The band edges are the crystal's own, and leave out the face's states in the gap.", "The moments are sizes, for each element's outermost atoms, however deep those lie. Each is within a sphere whose radius is about 0.4 of its atom's shortest bond, so a change in that bond at the face changes the value by that alone.", "The cut isn't flat, but goes round some atoms.", "The cut breaks 7.5 P–O (1.52 to 1.55 Å), 3.8 Co–O (2.08 Å) and 3.8 V–O (2.27 Å) bonds per nm², for the two new faces together.", "The slab is bare and stoichiometric. A learned potential (PET-OMat) chose its cut and starting positions, from which r²SCAN+U relaxed it, with its middle held. A reconstruction may have been missed.", "The remaining notes are on the crystal's structure and ground state.", "In our tests on oxides, the gap in r²SCAN with a U missed measured ones by 0.5 eV on average, and was about as often too wide as too narrow.", "r²SCAN+U can choose the wrong magnetic order, or give one to a crystal that really has none."], "caution": "Some of these results are doubtful; see the notes after them.", "values": {"surface_energy_J_per_m2": 1.6, "ionisation_energy_eV": 7.02, "electron_affinity_eV": 5.27, "ionisation_energy_hse06_eV": 8.15, "electron_affinity_hse06_eV": 4.78, "gap_at_face_eV": 1.57, "empty_surface_states_below_conduction_bottom_eV": 0.19, "tensile_surface_stress_averaged_over_directions_N_per_m": 0.3, "outer_atoms_move_out_from_slab_middle_A": {"O": -0.11}, "moment_within_spheres_of_topmost_atoms_μB": {"V": 0.03, "Co": 2.55}, "their_moment_within_spheres_in_the_crystal_μB": {"V": 0.75, "Co": 2.6}}, "structure": {"cell": {"a": 7.289, "b": 7.304, "c": 7.356, "beta": 119.97}, "sites": [["Co", "2a", 0, 0, 0], ["V", "4e", 0.2623, 0.2228, 0.4611], ["P", "4e", 0.252, 0.6234, 0.249], ["O", "4e", 0.0538, 0.7489, 0.1452], ["O", "4e", 0.2274, 0.0027, 0.9058], ["O", "4e", 0.2358, 0.1609, 0.2328], ["O", "4e", 0.2658, 0.5083, 0.0849], ["O", "4e", 0.4406, 0.7512, 0.3601]], "relaxed_in": "r²SCAN+U (U = 2.3 eV on Co and 1 eV on V)", "starting_structure": "a calculated one from the Materials Project", "slab": {"atoms": 120, "thickness_A": 25.5, "surface_cell": {"a": 7.29, "b": 7.3, "gamma": 90.0}}}, "ground_state": {"method": "r²SCAN+U", "program": "dft", "energy_above_hull_meV_per_atom": 0, "magnetic_order": "antiferromagnetic"}, "notes_on_the_results": {"notes": ["Relaxing moves O atoms by up to 1.8 Å, so the values are of a face that has rearranged, and may no longer end as it was cut.", "In HSE06 the crystal and the slab may have their open shells in different states, so its band edges are less sure.", "In the slab's middle, the orbitals that have a U started from the crystal's own filling. Near its faces they went on from a thinner slab's, which had started from that too. The free atoms were slightly shaken. Some or all of the outer Co and V ions ended in another filling than the crystal's. The outer ions' other fillings weren't searched, and one may lie lower.", "Another cut of this face, which the learned potential puts about as low or lower, wasn't calculated to the end or failed a check."]}, "run_times": {"this_property": ["The learned potential PET-OMat, first guess at the structure, which DFT may not use (60 atoms): 10 s on 4 vCPUs (AMD EPYC).", "The learned potential PET-OMat, screening and relaxations of candidate slabs, 7 runs: from 8 s (at most 96 atoms) to 35 min (at most 200 atoms, 10 faces) on 16 vCPUs (AMD EPYC), summing to 57 min.", "r²SCAN+U single point, 19 runs (spin-polarised): from 24 s (60 atoms, 4 k-points, cell with vacuum) to 11 min (180 atoms, 6 k-points, cell with vacuum) on 16 vCPUs (AMD EPYC), summing to 60 min.", "r²SCAN+U single point (120 atoms, 64 k-points, spin-polarised, cell with vacuum): 22 min on 32 vCPUs (AMD EPYC).", "r²SCAN+U relaxation in a fixed cell, 11 runs (spin-polarised): from 1.9 min (60 atoms, 24 k-points, 6 steps) to 24 min (120 atoms, 6 k-points, cell with vacuum, 14 steps) on 16 vCPUs (AMD EPYC), summing to 2.3 h.", "r²SCAN+U single point with band energies, 4 runs (spin-polarised): from 22 s (60 atoms, 12 k-points, bands at 1 k-point) to 14 min (180 atoms, 6 k-points, bands at 17 k-points, cell with vacuum) on 16 vCPUs (AMD EPYC), summing to 33 min.", "HSE06 single point with band energies (60 atoms, 12 k-points, bands at 4 k-points, spin-polarised): 2.6 min on 32 vCPUs (AMD EPYC).", "HSE06 single point, with its SCF unconverged, 3 runs (120 atoms, 2 k-points, spin-polarised, cell with vacuum): 19 to 35 min each on 32 vCPUs (AMD EPYC), summing to 76 min.", "HSE06 single point (120 atoms, 2 k-points, spin-polarised, cell with vacuum): 4.8 h on 32 vCPUs (AMD EPYC).", "HSE06 single point (60 atoms, 4 k-points, spin-polarised, cell with vacuum): 3.1 h on 16 vCPUs (AMD EPYC).", "Together these used 334 vCPU-hours.", "These runs were for 6 cuts of its faces together."]}}